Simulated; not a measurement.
{"formula": "LaZrAl4", "space_group": "F-43m", "property": "relaxed structure and formation energy", "method": {"name": "r²SCAN", "program": "dft", "known_error": "On alloys and other crystals with few anions or none in our tests, it missed measured formation enthalpies by 0.05 eV per atom and volumes by 1.5% on average. Its competing phases and elements may have used any of our builds. Put on one zero, their energies agreed within 0.13 meV per atom in nine of ten, but about one magnetic run in fifty ended in another state."}, "notes": ["A learned potential took the relaxation's first steps, and DFT finished it. No distortion of lower symmetry was looked for, except any that an order of spins or orbitals brings, so the crystal may be unstable against one.", "The hull is built from a list of measured and predicted phases of these elements, in the same method. Most of those were relaxed by a learned potential and then loosely by DFT, which in a few left the potential's cell as it was.", "In our tests the cohesive energies of 22 transition metals missed by 0.4 eV per atom on average, and a compound carries its elements' errors in proportion.", "The states at the Fermi level are averaged over about 0.1 eV.", "The formation energy is relative to double hcp La, ω-Zr (lower in r²SCAN than its usual form) and fcc Al.", "Our list of phases has no other structure of this formula, so none was compared."], "values": {"formation_energy_eV_per_atom": -0.455, "energy_above_hull_meV_per_atom": 119, "cohesive_energy_eV_per_atom": 4.45, "band_gap_eV": 0.0, "states_at_fermi_level_per_eV_per_atom": 0.32, "unenhanced_sommerfeld_coefficient_mJ_per_K2_per_mol_of_atoms": 0.75, "density_g_per_cm3": 4.66, "volume_Å3_per_atom": 20.09, "magnetic_order": "none", "dimensions_of_bonding": 3, "is_polar": false, "nearest_neighbours_Å": {"Al–Al": 2.76, "La–Al": 3.25, "Zr–Al": 3.25}, "neighbours": {"La": "12 Al at 3.25 Å and 4 Zr at 3.40 Å", "Zr": "12 Al at 3.25 Å and 4 La at 3.40 Å", "Al": "6 Al (3 at 2.76 and 3 at 2.78 Å), 3 Zr at 3.25 Å and 3 La at 3.25 Å [icosahedron]"}, "lowest_mixture_of_other_formulas": [{"formula": "LaAl2", "space_group": "Fd-3m", "share_of_atoms": 0.5, "formation_energy_eV_per_atom": -0.541, "structure_is_from": "the Materials Project"}, {"formula": "ZrAl2", "space_group": "P6_3/mmc", "share_of_atoms": 0.5, "formation_energy_eV_per_atom": -0.607, "structure_is_from": "the Materials Project"}], "energy_above_that_mixture_meV_per_atom": 119}, "structure": {"cell": {"a": 7.842}, "sites": [["La", "4a", 0, 0, 0], ["Zr", "4c", 0.25, 0.25, 0.25], ["Al", "16e", 0.6247, 0.6247, 0.6247]], "relaxed_in": "r²SCAN", "before_relaxation": {"source": "a calculated one from the Alexandria database", "space_group": "F-43m", "cell": {"a": 7.858}, "sites": [["La", "4a", 0, 0, 0], ["Zr", "4c", 0.25, 0.25, 0.25], ["Al", "16e", 0.6247, 0.6247, 0.6247]]}}, "notes_on_the_results": {"notes": ["No lower state came from starting with parallel or opposed spins."]}, "run_times": {"relaxation_and_ground_state": ["The learned potential PET-MAD, first guess at the structure, which DFT may not use (6 atoms): 10 s on 4 vCPUs (AMD EPYC).", "r²SCAN single point, 9 runs: from 4 s (6 atoms, 432 k-points, light settings) to 16 s (6 atoms, 7×7×7 k-mesh, spin-polarised, light settings) on 4 vCPUs, summing to 76 s.", "r²SCAN single point (12 atoms, 256 k-points, spin-polarised, light settings): 6 s on 16 vCPUs (AMD EPYC).", "r²SCAN relaxation (6 atoms, 7×7×7 k-mesh, 4 steps): 6 s on 4 vCPUs (AMD EPYC).", "r²SCAN single point with band energies (6 atoms, 7×7×7 k-mesh, bands at 72 k-points): 7 s on 4 vCPUs (AMD EPYC).", "Together these used 8.2 vCPU-minutes."]}}